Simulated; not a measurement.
{"formula": "Rb6I2BrCl2", "space_group": "C2/m", "property": "relaxed structure and formation energy", "method": {"name": "r²SCAN+rVV10", "program": "dft"}, "notes": ["The values with spin–orbit coupling rest on a further run, with no atom moved and the spins started along c. All the others leave it out.", "The hull is built from a list of measured and predicted phases of these elements, in the same method. Most of those were relaxed by a learned potential and then loosely by DFT, which in a few left the potential's cell as it was.", "A label such as Rb1 counts that element's sites, in the structure's order.", "The formation energy is relative to bcc Rb, solid I₂, solid Br₂ and Cl₂ molecules.", "Our list of phases has no other structure of this formula, so none was compared.", "Without a U, r²SCAN+rVV10 can turn an insulating oxide or halide with moments into a metal.", "r²SCAN+rVV10 can give a metal moments that are too large, or that the real one lacks, and can choose the wrong order."], "caution": "Some of these results are doubtful; see the notes after them.", "structure": {"cell": {"a": 8.479, "b": 14.717, "c": 8.489, "beta": 108.88}, "sites": [["Rb", "4i", 0.277, 0, 0.269], ["Rb", "8j", 0.2489, 0.1675, 0.7265], ["I", "4g", 0, 0.1636, 0], ["Br", "2c", 0, 0, 0.5], ["Cl", "4h", 0, 0.331, 0.5]], "relaxed_in": "r²SCAN+rVV10", "before_relaxation": {"source": "a calculated one from the Alexandria database", "space_group": "C2/m", "cell": {"a": 8.658, "b": 15.061, "c": 8.779, "beta": 108.71}, "sites": [["Rb", "4i", 0.2713, 0, 0.2699], ["Rb", "8j", 0.2461, 0.1696, 0.7257], ["I", "4g", 0, 0.1645, 0], ["Br", "2c", 0, 0, 0.5], ["Cl", "4h", 0, 0.3331, 0.5]]}}, "values": {"formation_energy_eV_per_atom": -1.767, "energy_above_hull_meV_per_atom": 45, "cohesive_energy_eV_per_atom": 2.86, "band_gap_eV": 0.0, "states_at_fermi_level_per_eV_per_atom": 0.05, "unenhanced_sommerfeld_coefficient_mJ_per_K2_per_mol_of_atoms": 0.12, "density_g_per_cm3": 3.04, "volume_Å3_per_atom": 45.56, "magnetic_order": "ferromagnetic", "kind_of_order_is_decided_in_this_method": true, "net_moment_μB_per_formula_unit": 0.99, "formation_energy_with_spin_orbit_eV_per_atom": -1.762, "band_gap_with_spin_orbit_eV": 0.0, "states_at_fermi_level_with_spin_orbit_per_eV_per_atom": 0.05, "dimensions_of_bonding": 3, "is_polar": false, "nearest_neighbours_Å": {"Rb–Cl": 3.3, "Rb–Br": 3.41, "Rb–I": 3.59}, "neighbours": {"Rb1": "2 Cl at 3.35 Å, 1 Br at 3.51 Å and 2 I at 3.61 Å [RbCl₂BrI₂ square pyramid]", "Rb2": "2 Cl at 3.30 and 3.36 Å, 1 Br at 3.41 Å and 2 I at 3.59 and 3.61 Å [RbCl₂BrI₂ square pyramid]", "I": "6 Rb (2 at 3.59 and 4 at 3.61 Å)", "Br": "6 Rb (4 at 3.41 and 2 at 3.51 Å)", "Cl": "6 Rb (2 at 3.30, 2 at 3.35 and 2 at 3.36 Å)"}, "lowest_mixture_of_other_formulas": [{"formula": "RbCl", "space_group": "Pm-3m", "share_of_atoms": 0.364, "formation_energy_eV_per_atom": -2.282, "structure_is_from": "the Materials Project"}, {"formula": "RbI", "space_group": "Fm-3m", "share_of_atoms": 0.364, "formation_energy_eV_per_atom": -1.71, "structure_is_from": "the Materials Project"}, {"formula": "RbBr", "space_group": "Pm-3m", "share_of_atoms": 0.182, "formation_energy_eV_per_atom": -1.985, "structure_is_from": "the Materials Project"}, {"formula": "Rb", "share_of_atoms": 0.091}], "energy_above_that_mixture_meV_per_atom": 45}, "notes_on_the_results": {"notes": ["DFT reaches this structure both by itself and after a learned potential has taken the relaxation's first steps. No distortion of lower symmetry was looked for, except any that an order of spins or orbitals brings, so the crystal may be unstable against one.", "The states at the Fermi level are averaged over about 0.1 eV. Its bands overlap so little that this average may be what gives it most of them, so they and the Sommerfeld coefficient are only rough.", "The RbCl in the mixture lies 5 meV per atom below its usual form, which is in space group Fm-3m (COD 9009736).", "The RbBr in the mixture lies 3 meV per atom below its usual form, which is in space group Fm-3m (COD 9009737).", "Any gap is under 0.05 eV, as the valence and conduction bands touch or nearly do. They are at most 0.01 eV apart.", "With spin–orbit coupling it has no gap, as the valence and conduction bands, of both spins together, touch. Without it there is none, as they touch."], "on_the_method": {"known_error": "On compounds with a large volume per atom in our tests, it missed measured formation enthalpies by 0.06 eV per atom and volumes by 1.7% on average. Its competing phases and elements may have used any of our builds. Put on one zero, their energies agreed within 0.13 meV per atom in nine of ten, but about one magnetic run in fifty ended in another state."}}, "run_times": {"relaxation_and_ground_state": ["The learned potential PET-MAD, first guess at the structure, which DFT may not use (11 atoms): 16 s on 4 vCPUs (AMD EPYC).", "r²SCAN+rVV10 single point, 3 runs (11 atoms): from 13 s (36 k-points, light settings) to 24 s (3×3×3 k-mesh, spin-polarised) on 4 vCPUs (Intel Xeon), summing to 60 s.", "r²SCAN+rVV10 single point, 7 runs (spin-polarised, light settings): from 9 s (11 atoms, 36 k-points) to 34 s (22 atoms, 18 k-points) on 16 vCPUs (Intel Xeon), summing to 2.3 min.", "r²SCAN+rVV10 relaxation, 6 runs (11 atoms): from 11 s (192 k-points, 2 steps) to 52 s (100 k-points, spin-polarised, 6 steps) on 16 vCPUs, summing to 2.8 min.", "r²SCAN+rVV10 single point with band energies, 3 runs (11 atoms, 192 k-points, spin-polarised): from 31 s (bands at 5 k-points) to 64 s (bands at 150 k-points) on 16 vCPUs (Intel Xeon), summing to 2.3 min.", "r²SCAN+rVV10 single point with density of states (11 atoms, 36 k-points, 288-point k-mesh for the density of states, spin-polarised): 54 s on 16 vCPUs (Intel Xeon).", "r²SCAN+rVV10+SOC single point with density of states (11 atoms, 36 k-points, 288-point k-mesh for the density of states): 5.4 min on 16 vCPUs (Intel Xeon).", "r²SCAN+rVV10+SOC single point with band energies (11 atoms, 36 k-points, bands at 18 k-points): 56 s on 16 vCPUs (Intel Xeon).", "Together these used 4.0 vCPU-hours."]}}